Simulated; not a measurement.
{"material": "amorphous Ta₆₁Hf₂₆Y₁₃ oxide", "family": "amorphous high-κ oxides", "design": {"base": "Ta", "second": "Hf", "second_percent": 26, "third": "Y", "third_percent": 13, "fourth": null, "fourth_percent": 0, "nitrogen": 0}, "nominal_atomic_percent": {"Hf": 8.02, "O": 69.14, "Ta": 18.83, "Y": 4.01}, "method": "The learned potential PET-MAD-S 1.6 cooled 6 melts of about 99 atoms (starting temperature 4300 to 4500 K) at 95 to 98 K/ps, with its pressure corrected to DFT's, to 45% of their starting temperature, and then to 300 K in a few ps. r²SCAN+rVV10 then relaxed each glass's atoms and volume at 0 K. Springs kept the hot anions from pairing. So fast a quench leaves more disorder than a real glass has, and the composition may really crystallise or unmix. VASP then calculated the cells in r²SCAN+rVV10 at one k-point, without spin. A cell counts as relaxed if no force is over 0.15 eV/Å. A learned potential proposes how the ions follow a strain or a field, and directions in which it slides are pinned. That can leave one cell's modulus a fifth too high. The moduli are Voigt's averages, an upper bound. Neighbours are counted within 1.32 times the cation's usual distance to its three nearest anions, and their means are over the cations. The mean bond length averages each kind of bond's median. The formation energy is from the elements' crystals and molecules, whose runs had their own cutoff and k-meshes, with no correction. The electrons' responses are plain r²SCAN's. The spectrum is of independent electrons on a finer mesh, with the empty bands raised by HSE06's shift. Tauc's line is fitted where α is 30,000 to 200,000 per cm, and no gap is given where it ends well below the cells' lowest transitions. The index is at 633 nm, from ε∞ in a finite field, with that spectrum's dispersion.", "check_against_measurements": {"summary": "Against measurements on dense films and bulk glasses of oxides and oxynitrides, this method's mean error, and its root-mean-square error in a change, were: density 1% low and 5% (45 cases); Young's modulus 18% low and 21% (29 cases); index 1% high and 3% (34 cases); dielectric constant κ 3% low and 37% (76 cases); Tauc gap 13% low and 23% (31 cases, and 1 with no value). Over amorphous materials of all sorts, they were 1% high and 2% for 50 bond lengths, and 1% high and 13% for 53 coordination numbers. No formation energy or thermal conductivity was compared.", "properties": {"density": {"bar": "met", "least_change_taken_as_resolved": "12%"}, "Young's modulus": {"bar": "missed, with an error in a change of 21% (23% among films), against a bar of 11% and 64% for predicting no change", "least_change_taken_as_resolved": "26%"}, "refractive index": {"bar": "missed, with an error in a change of 4.1% among films, against a bar of 3.5% and 19% for predicting no change", "least_change_taken_as_resolved": "7%"}, "dielectric constant κ": {"bar": "missed, with an error in a change of 37% (45% among films), against a bar of 15% and 90% for predicting no change", "least_change_taken_as_resolved": "57%"}, "Tauc gap": {"bar": "missed, with an error in a change of 23%, against a bar of 9% and 39% for predicting no change", "least_change_taken_as_resolved": "26%"}, "mean bond length": {"bar": "missed, with an error in a change of 2.7% among films, against a bar of 2% and 22% for predicting no change", "least_change_taken_as_resolved": "4%"}, "mean coordination number": {"bar": "missed, with an error in a change of 13% (15% among films), against a bar of 10% and 69% for predicting no change", "least_change_taken_as_resolved": "17%"}}}, "density_g_per_cm3": {"mean": 7.961, "standard_error": 0.129, "cells": 6}, "youngs_modulus_gpa": {"mean": 115.862, "standard_error": 7.341, "cells": 6}, "refractive_index": {"mean": 2.073, "standard_error": 0.015, "cells": 4}, "static_dielectric_constant": {"mean": 16.614, "standard_error": 0.534, "cells": 4}, "tauc_gap_ev": {"mean": 4.767, "standard_error": 0.091, "cells": 4}, "mean_coordination": {"mean": 6.19, "standard_error": 0.088, "cells": 6}, "mean_bond_length_angstrom": {"mean": 2.069, "standard_error": 0.005, "cells": 6}, "formation_energy_ev_per_atom": {"mean": -3.303, "standard_error": 0.007, "cells": 6}, "reuss_lower_bound_on_youngs_modulus_gpa": 102.735, "neighbours": {"Hf": {"O": {"number": 6.542, "median_distance_angstrom": 2.116}}, "O": {"Hf": {"number": 0.762, "median_distance_angstrom": 2.116}, "Ta": {"number": 1.573, "median_distance_angstrom": 1.973}, "Y": {"number": 0.43, "median_distance_angstrom": 2.335}}, "Ta": {"O": {"number": 5.786, "median_distance_angstrom": 1.973}}, "Y": {"O": {"number": 7.375, "median_distance_angstrom": 2.335}}}, "spectrum": {"note": "Near and below the gap it includes the defect states that so fast a quench leaves.", "photon_energy_ev": [3.8, 4.3, 4.8, 5.3, 5.8, 6.3, 6.8, 7.3, 7.8], "epsilon_2": [0.0, 0.002, 0.047, 0.492, 1.615, 3.302, 4.674, 5.09, 5.091]}, "notes_on_the_results": {"remarks": ["HSE06's highest filled and lowest empty levels at Γ, which may be a defect's, lie 4.98, 4.28, 4.62, 4.72 eV apart in the cells. It puts the six levels on each side of the gap 1.07 eV further apart, on average, than r²SCAN does.", "Tauc's line is fitted to the cells' mean r²SCAN spectrum of independent electrons, raised by that much, where α is 30,000 to 200,000 cm⁻¹. α first reaches 10,000 cm⁻¹ at 4.95 eV and 100,000 cm⁻¹ at 5.55 eV.", "The cells' own indices are 2.048, 2.100, 2.046, 2.098, and those cells' mean density is 7.798 g/cm³."]}, "run_times": ["melt and quench on the learned potential PET-MAD-S 1.6 (with VASP's single points, to correct its pressure), 6 runs (97 to 104 atoms): 7,367 to 9,428 s each on 4 vCPUs (AMD EPYC).", "r²SCAN+rVV10 relaxation in VASP, 6 runs (97 to 104 atoms): 425 to 2,237 s each on 16 vCPUs (AMD EPYC, Intel Xeon).", "r²SCAN response to a field in VASP, 4 runs (97 to 104 atoms): 1,638 to 2,885 s each on 16 vCPUs (AMD EPYC, Intel Xeon).", "r²SCAN+rVV10 force constants in VASP, 4 runs (97 to 104 atoms): 706 to 813 s each on 16 vCPUs (AMD EPYC, Intel Xeon).", "r²SCAN+rVV10 elastic constants in VASP, 6 runs (97 to 104 atoms): 984 to 1,618 s each on 16 vCPUs (AMD EPYC, Intel Xeon).", "HSE06 levels in VASP, 4 runs (97 to 104 atoms): 262 to 575 s each on 16 vCPUs (AMD EPYC, Intel Xeon).", "r²SCAN optical spectrum in VASP, 4 runs (97 to 104 atoms): 498 to 1,029 s each on 16 vCPUs (AMD EPYC, Intel Xeon)."]}